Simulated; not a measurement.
{"formula": "Au2SnBi", "space_group": "R3m", "property": "Mössbauer parameters", "of": {"nucleus": "197Au"}, "method": {"name": "r²SCAN+rVV10", "program": "dft", "known_error": "Those of linear gold(I) were 11 to 38% too small, and those of square-planar gold(III) up to 1.9 mm/s off, most of all where the measured one is near zero."}, "notes": ["Spin–orbit coupling is left out, which can move the gradients at and beside Au, Sn and Bi. In our tests it moved some heavy elements' by next to nothing, and Bi's in Bi₂Se₃ by over half.", "The line was fitted to shifts from −1.47 to +2.45 mm/s, so one outside that range may be further off."], "values": {"sites": {"Au1": {"isomer_shift_mm_per_s": null, "quadrupole_splitting_mm_per_s": -0.52, "Vzz_1e21_V_per_m2": -4.87, "asymmetry": 0, "Vzz_axis": "along c (towards a neighbouring Au)"}, "Au2": {"isomer_shift_mm_per_s": null, "quadrupole_splitting_mm_per_s": -0.51, "Vzz_1e21_V_per_m2": -4.77, "asymmetry": 0, "Vzz_axis": "along c (towards a neighbouring Au)"}}}, "structure": {"cell": {"a": 4.142, "c": 19.633}, "sites": [["Au", "3a", 0, 0, 0], ["Au", "3a", 0, 0, 0.152], ["Sn", "3a", 0, 0, 0.4076], ["Bi", "3a", 0, 0, 0.5784]], "relaxed_in": "r²SCAN+rVV10", "starting_structure": "a calculated one from the Alexandria database"}, "ground_state": {"method": "r²SCAN+rVV10", "program": "dft", "energy_above_hull_meV_per_atom": 73, "magnetic_order": "none"}, "notes_on_the_results": {"notes": ["The parameters are for atoms at rest. Velocities are for the γ ray of 77.3 keV. The splitting has the sign of eQVzz, for the ground level's tabulated quadrupole moment Q of +547 mb (Stone, IAEA, INDC(NDS)-0833, 2021). A site's number counts its element's sites in the structure's order.", "At Au1 the isomer shift comes out as +3.77 mm/s.", "At Au2 the isomer shift comes out as +3.39 mm/s.", "By Löwdin's projections in the DFT code, Au1's d orbitals hold 9.64 electrons, and dxy + dx²−y² − (dxz + dyz)/2 − dz² is 0.00, with z along the axis of Vzz; Au2's d orbitals hold 9.67 electrons, and dxy + dx²−y² − (dxz + dyz)/2 − dz² is +0.04, with z along the axis of Vzz. These counts move charge from anions to cations, so they compare only between sites with like neighbours, and to about 0.03 electron. A positive imbalance makes Vzz more positive, but uneven p orbitals, which aren't counted, often outweigh it.", "The isomer shift is against a source in Pt, from the density at the nucleus by a straight line that is fitted to the measured shifts of 12 sites. It misses those by nearly a fifth of their range, so the shift isn't given as a value.", "The remaining notes are on the crystal's structure and ground state.", "The crystal lies 73 meV per atom above another structure of this formula, one from Alexandria in space group Pmmn."]}, "run_times": {"this_property": ["r²SCAN+rVV10 single point with electric field gradients (4 atoms, 10,976 k-points): 4.4 min on 4 vCPUs (Intel Xeon).", "r²SCAN+rVV10 single point with electric field gradients on a coarser k-mesh as a check (4 atoms, 4,000 k-points): 48 s on 4 vCPUs (Intel Xeon).", "r²SCAN+rVV10 single point (4 atoms, 2,560 k-points): 29 s on 4 vCPUs (AMD EPYC).", "Together these used 23 vCPU-minutes."]}}